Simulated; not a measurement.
{"formula": "ZnCrSnSe4", "space_group": "Imma", "property": "band gap", "method": {"name": "HSE06, without phonons or spin–orbit coupling", "program": "dft", "known_error": "In our tests HSE06 left no gap in two magnets that are measured to have one of about 1 eV or more."}, "notes": ["The calculation keeps the crystal's symmetry, so it could miss a gap that needs orbitals or charges to order, or atoms to pair.", "The remaining notes are on the crystal's structure and ground state.", "Without a U, r²SCAN can turn an insulating sulfide or selenide with moments into a metal, as r²SCAN did GaV₄S₈ in our tests, though most such metals had no gap in HSE06 either.", "r²SCAN can give a metal moments that are too large, or that the real one lacks, and can choose the wrong order."], "structure": {"cell": {"a": 7.733, "b": 7.726, "c": 10.929}, "sites": [["Zn", "4e", 0, 0.25, 0.629], ["Cr", "4c", 0.25, 0.25, 0.25], ["Sn", "4a", 0, 0, 0], ["Se", "8h", 0, 0.0235, 0.2516], ["Se", "8i", 0.2464, 0.25, 0.4834]], "relaxed_in": "r²SCAN", "starting_structure": "a calculated one from the Alexandria database"}, "values": {"band_gap_eV": 0.0}, "ground_state": {"method": "r²SCAN", "program": "dft", "energy_above_hull_meV_per_atom": 81, "band_gap_eV": 0.0, "band_gap_with_spin_orbit_eV": 0.0, "magnetic_order": "ferromagnetic"}, "notes_on_the_results": {"notes": ["Neither spin has a gap at the Fermi level in HSE06."]}, "run_times": {"this_property": ["HSE06 single point (14 atoms, 48 k-points, spin-polarised): 2.0 min on 16 vCPUs (AMD EPYC).", "HSE06 single point (14 atoms, 48 k-points, spin-polarised): 62 s on 32 vCPUs (AMD EPYC).", "PBEsol+U single point, 6 runs (14 atoms, 2×2×2 k-mesh, spin-polarised): 8 to 15 s each on 4 vCPUs (AMD EPYC), summing to 74 s.", "PBEsol+U search for the lowest filling of the orbitals (14 atoms, 2×2×2 k-mesh, spin-polarised, light settings): 2.0 min on 4 vCPUs (AMD EPYC).", "Together these used 78 vCPU-minutes."]}}